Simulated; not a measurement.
{"formula": "KLi2As", "space_group": "Pmmn", "property": "refractive index and optical absorption", "method": {"name": "r²SCAN by independent particles, moved to HSE06's gap, without excitons, local fields, phonons or spin–orbit coupling", "program": "dft", "known_error": "In our tests on 54 crystals with direct gaps over 1.2 eV, it missed the refractive index measured below the gap by 3% on average, while Abbe numbers were about a quarter too high, and absorption near the edge was often only half the measured."}, "notes": ["The onsets share the error of HSE06's gap. In our tests on 150 semiconductors to which it gave 1 to 4 eV, HSE06 missed the measured gap by 0.3 eV on average, and was up to about 1 eV too narrow in ionic ones.", "The remaining notes are on the crystal's structure and ground state.", "The gap in r²SCAN is typically 20 to 30% too narrow, by our tests."], "caution": "Some of these results are doubtful; see the notes after them.", "values": {"refractive_index_at_long_wavelengths": 2.39, "electronic_permittivity": 5.71, "refractive_index_at_589_nm": 2.76, "refractive_index_at_589_nm_by_polarisation": {"along a": 2.58, "along b": 2.81, "along c": 2.89}, "birefringence_at_long_wavelengths": 0.076, "birefringence_at_589_nm": 0.306, "abbe_number": null, "onset_of_direct_absorption_at_1_per_μm_eV": 1.91, "onset_above_band_gap_eV": 0.54, "onset_of_direct_absorption_at_10_per_μm_eV": 2.72, "direct_absorption_at_589_nm_per_μm": 2.5, "efficiency_of_an_ideal_solar_cell_0.5_μm_thick_by_direct_absorption_percent": 22.4}, "structure": {"origin_choice": 2, "cell": {"a": 4.444, "b": 6.676, "c": 6.271}, "sites": [["K", "2a", 0.25, 0.25, 0.0989], ["Li", "4e", 0.25, 0.0546, 0.596], ["As", "2b", 0.25, 0.75, 0.3385]], "relaxed_in": "r²SCAN", "starting_structure": "a calculated one from the Materials Project"}, "ground_state": {"method": "r²SCAN", "program": "dft", "energy_above_hull_meV_per_atom": 0, "magnetic_order": "none"}, "notes_on_the_results": {"notes": ["Every transition is moved up by 0.17 eV, which makes the least direct gap 1.37 eV, as in HSE06. That is also its band gap.", "The transition across r²SCAN's least direct gap, at Γ, is weak: its Kane energy 2|p|²/m is 0.78 eV, as a mean over polarisations (2.3 along a, 0.00 along b and 0.00 along c). The first transition at that point whose mean Kane energy is 1 eV or more lies 0.54 eV higher.", "Direct absorption that is under 1 per μm, but can still matter in a thick piece, begins at the least direct gap of 1.37 eV.", "Some polarisation reaches 1 per μm at 1.43 eV, and at 2.30 eV all of them do, a spread of 0.88 eV. By axis, it is first reached at 1.43 eV along a, 1.91 eV along b and 2.30 eV along c.", "Up to 8 eV, the mean ε₂, smoothed, has peaks of 9.8 at 3.6 eV and 9.2 at 4.2 eV.", "Light of 589 nm lies above the direct gap, so the index there is the real part of a complex one, which we haven't tested and which can change fast with the wavelength. The mean index rises by 0.3058 from 656 to 486 nm, for an Abbe number of 5.8, which doesn't count, since the crystal absorbs at or near those wavelengths.", "Sunlight (AM1.5G) offers 33.9 mA/cm² above the band gap of 1.37 eV, of which a film 500 nm thick on a mirror, with no reflection at its front, absorbs 22.9. With only the radiative loss of a perfect absorber with that gap, a film's efficiency would be 22.4%."]}, "run_times": {"this_property": ["HSE06 single point with band energies (8 atoms, 72 k-points, bands at 2 k-points): 16 s on 16 vCPUs (AMD EPYC).", "r²SCAN single point with independent-particle optics, 2 runs (8 atoms, 90 k-points): 8 s (1 k-point for the optics, 13 empty bands) and 1.7 min (35 empty bands) on 4 vCPUs (AMD EPYC).", "Together these used 12 vCPU-minutes."]}}